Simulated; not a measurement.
{"series": "HCOOH* + Br* → HCOO* + HBr* on Mo(321)", "what_changes": "the layer that covers the face", "about": "These values are gathered from the members' own records, and the series may have further members that aren't given here. A pair of members is compared in the methods that have both. The methods disagree on it if two put it in opposite orders, each by more than any stated margin, and it's otherwise too close to tell if one is within that margin. Signs are counted likewise. A percentage is null where the mean size is within the margin. Agreement between methods doesn't show that they're right.", "quantities": [{"quantity": "the top above the reactants, in eV", "methods_and_checks": ["Plane-wave PAW DFT. rev-vdW-DF2 made the structures and vibrations, from starts that learned potentials proposed, and r²SCAN+rVV10, optB88-vdW and RPBE are single points on those structures. optB88-vdW is close kin to rev-vdW-DF2, so their agreement shows little. RPBE has no dispersion, so it binds large fragments too weakly, to the slab and to each other. A star marks what is adsorbed. Energies are electronic, with no zero-point energy unless they say so. PET-MAD ran with D3 dispersion. A covered cell keeps its whole layer, and no barrier to getting through that is counted. Against 15 barriers of small molecules on Ru, Rh, Ir and NiAl, derived from measurements (three are those of functionals that match molecular beams, one of them RPBE), the mean absolute error was 0.41 eV (46% of the mean size) in rev-vdW-DF2, 0.50 (55%) in r²SCAN+rVV10, 0.35 (39%) in optB88-vdW and 0.16 (18%) in RPBE. On average rev-vdW-DF2 put the 7 from the gas 0.56 eV (77%) too low, the 5 splittings on the surface 0.29 eV (31%) too low and the 3 recombinations 0.28 eV (22%) too high. In rev-vdW-DF2, 29 differences between them of over 0.2 eV (0.87 on average) were 58% off, and 86% had the right sign. So rev-vdW-DF2 missed our pass mark (0.2 eV and 25%, with differences under 50% off and 85% right in sign). RPBE met it. Trends between faces are barely tested. No measured case had a halogen, a precursor or a large ligand, or was on Mo or a silicide. That check is of clean faces. Among spectators only two values were checked, water's binding among O on Ru and CO's barrier to burning among O on Rh (with 0.44 of a layer, against the measured 0.5), and the mean absolute error was 0.18 eV (20% of the mean size) in rev-vdW-DF2, 0.33 (37%) in r²SCAN+rVV10, 0.18 (21%) in optB88-vdW and 0.27 (30%) in RPBE. These are too few for a pass."], "members": [{"member": "none", "rev-vdW-DF2": 1.47, "r²SCAN+rVV10": 1.65, "optB88-vdW": 1.4, "RPBE": 1.4}, {"member": "Br*, 7 in the cell, or 6.3 a nm²", "note": "Its own record lists doubts. ", "rev-vdW-DF2": 1.2, "r²SCAN+rVV10": 1.29, "optB88-vdW": 1.14, "RPBE": 1.4}], "agreement": {"margin": 0.05, "all methods but RPBE": {"on_each_member's_sign": {"agree": 2, "disagree": 0}, "on_each_pair's_order": {"agree": 1, "disagree": 0}}, "all methods": {"on_each_member's_sign": {"agree": 2, "disagree": 0}, "on_each_pair's_order": {"agree": 0, "disagree": 0, "too_close_to_tell": 1}}, "r²SCAN+rVV10 against rev-vdW-DF2": {"on_each_member's_sign": {"agree": 2, "disagree": 0}, "on_each_pair's_order": {"agree": 1, "disagree": 0}, "mean_difference": 0.135, "mean_absolute_difference_as_percent_of_the_mean_size": 10.1, "mean_absolute_difference_in_changes_between_members_as_percent_of_their_mean_size": 33.3}, "optB88-vdW against rev-vdW-DF2": {"on_each_member's_sign": {"agree": 2, "disagree": 0}, "on_each_pair's_order": {"agree": 1, "disagree": 0}, "mean_difference": -0.065, "mean_absolute_difference_as_percent_of_the_mean_size": 4.9, "mean_absolute_difference_in_changes_between_members_as_percent_of_their_mean_size": 3.7}, "RPBE against rev-vdW-DF2": {"on_each_member's_sign": {"agree": 2, "disagree": 0}, "on_each_pair's_order": {"agree": 0, "disagree": 0, "too_close_to_tell": 1}, "mean_difference": 0.065, "mean_absolute_difference_as_percent_of_the_mean_size": 10.1, "mean_absolute_difference_in_changes_between_members_as_percent_of_their_mean_size": 100.0}}}]}